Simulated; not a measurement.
{"formula": "Na3NdY2S6", "space_group": "C2/m", "property": "effective masses", "method": {"name": "r²SCAN without spin–orbit coupling or phonons, as the bare bands' conductivity masses, averaged over each edge's carriers at 300 K", "program": "Our DFT code and BoltzTraP2 26.3.1", "known_error": "We have no test with 4f electrons in the core, and in our tests against HSE06 with spin–orbit coupling, r²SCAN's mean masses were 8% off for the electrons of 12 semiconductors and 13% off for the holes of nine, which were mostly too light."}, "notes": ["A carrier's mass is the harmonic mean over directions.", "The distance to the next band is the least at one k-point, among the states within 0.1 eV of the edge.", "Real 4f levels, which are left out, can lie within the gap, and then take the place of a band edge.", "Coordinates of k are in the reciprocal axes of the conventional cell.", "The remaining notes are on the crystal's structure and ground state.", "Nd is calculated as trivalent, with its 4f electrons held in the core, so their moment and levels are left out. Its PAW file is pslibrary's, regenerated with an added f projector that was set by agreement with VASP.", "The gap in r²SCAN is usually too narrow, but the 4f levels that are left out, above all Pr's and Tb's, can really lie inside a wide gap, and make the real one narrower still."], "values": {"electron_mass_mₑ": 0.57, "electron_masses_by_direction_mₑ": {"along a": 0.52, "along b": 0.52, "normal to the ab plane": 0.72}, "electron_density_of_states_mass_mₑ": 1.4, "effective_density_of_conduction_states_at_300_K_per_cm3": 4.2e+19, "conduction_bottom_at": "zone-boundary point k = (0, 1, 0)", "distance_to_the_next_conduction_band_eV": 0.38, "hole_mass_mₑ": 1.3, "hole_masses_by_direction_mₑ": {"at 2° from the normal to the ab plane": 1.4, "across that direction": 1.3}, "hole_density_of_states_mass_mₑ": 2.9, "effective_density_of_valence_states_at_300_K_per_cm3": 1.3e+20, "valence_top_at": "Γ", "distance_to_the_next_valence_band_eV": 0.0}, "structure": {"cell": {"a": 6.973, "b": 12.079, "c": 7.027, "beta": 109.33}, "sites": [["Na", "2a", 0, 0, 0], ["Na", "4g", 0, 0.3336, 0], ["Nd", "2d", 0, 0.5, 0.5], ["Y", "4h", 0, 0.1668, 0.5], ["S", "4i", 0.2352, 0, 0.7313], ["S", "8j", 0.2478, 0.3291, 0.7303]], "relaxed_in": "r²SCAN", "starting_structure": "a calculated one from the Alexandria database"}, "ground_state": {"method": "r²SCAN", "program": "our DFT code", "energy_above_hull_meV_per_atom": 4, "magnetic_order_without_4f_moments": "none"}, "notes_on_the_results": {"notes": ["Two bands meet at the valence top, to within 5 meV."]}, "run_times": {"this_property": ["Our DFT code, r²SCAN single point with band energies, 6 runs (12 atoms, 36 k-points): from 11 s (bands at 64 k-points) to 39 s (bands at 320 k-points) on 16 vCPUs (Intel Xeon), summing to 2.0 min.", "BoltzTraP2, band interpolation and Boltzmann transport (12 atoms, 6 bands, 702 irreducible k-points): 23 s on 4 vCPUs (AMD EPYC).", "Together these used 34 vCPU-minutes."]}}